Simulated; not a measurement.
{"series": "Films of N-terminated TiN(111) between Ru(0001) and RuAl(110)", "what_changes": "the film's thickness", "about": "These values are gathered from the members' own records, and the series may have further members that aren't given here. A pair of members is compared in the methods that have both. The methods disagree on it if two put it in opposite orders, each by more than any stated margin, and it's otherwise too close to tell if one is within that margin. Signs are counted likewise. A percentage is null where the mean size is within the margin. Agreement between methods doesn't show that they're right.", "quantities": [{"quantity": "the specific resistance at 300 K, in fΩ m²", "methods_and_checks": ["Landauer transmission at zero bias between perfect leads, by plane-wave DFT, with every method on one structure. The value is 1/G − (1/G₁ + 1/G₂)/2, where G₁ and G₂ are the ballistic conductances of the two leads alone. This method missed its lab check. On sharp joins of 27 pairs of elemental metals, the main method differed from the resistances measured in cold, mostly sputtered multilayers by a factor of 1.8 on average, with 16 too high, and several off by over threefold. A magnet counted by a quarter of the sum of its two spins' resistances. Without the 4 pairs that mix most in those samples the mean factor was 1.6. Where two pairs' measurements differ by over 75%, it ordered them rightly 83% of the time. Through a layer of h-BN it was many orders of magnitude under the one measurement, whose transferred sheet may not have been in clean contact. We found no usable measurement for a conducting liner, a residue or a compound's join."], "members": [{"member": "3 atomic planes of N-terminated TiN(111)", "note": "12:10:6 cells of Ru:TiN:RuAl, with their closest rows of metal atoms 27° and 21° apart and strains of up to 3.8%. Other forms, in r²SCAN: 4.96 (0.02 J/m² higher, and with moments of up to 0.3 μB).", "r²SCAN": 3.37, "PBEsol": 2.85, "LAK": 3.87}, {"member": "7 atomic planes of N-terminated TiN(111)", "note": "12:10:6 cells of Ru:TiN:RuAl, with their closest rows of metal atoms 27° and 21° apart and strains of up to 3.8%.", "r²SCAN": 2.16, "PBEsol": 2.05, "LAK": 2.26}], "agreement": {"margin": 0.02, "all methods": {"on_each_member's_sign": {"agree": 2, "disagree": 0}, "on_each_pair's_order": {"agree": 1, "disagree": 0}}, "PBEsol against r²SCAN": {"on_each_member's_sign": {"agree": 2, "disagree": 0}, "on_each_pair's_order": {"agree": 1, "disagree": 0}, "mean_difference": -0.315, "mean_absolute_difference_as_percent_of_the_mean_size": 11.4, "mean_absolute_difference_in_changes_between_members_as_percent_of_their_mean_size": 33.9}, "LAK against r²SCAN": {"on_each_member's_sign": {"agree": 2, "disagree": 0}, "on_each_pair's_order": {"agree": 1, "disagree": 0}, "mean_difference": 0.3, "mean_absolute_difference_as_percent_of_the_mean_size": 10.8, "mean_absolute_difference_in_changes_between_members_as_percent_of_their_mean_size": 33.1}}}, {"quantity": "the work of adhesion (the least, where several interfaces were parted), in J/m²", "methods_and_checks": ["Plane-wave DFT, at 0 K, with the other methods as single points. Works of adhesion missed our lab check, on 12 similar pairs, nearly all with Cu. Clean cells at 0 K differed from the measurements, most of which were made hot, by 99% of their size on average (10 too high)."], "members": [{"member": "3 atomic planes of N-terminated TiN(111)", "note": "12:10:6 cells of Ru:TiN:RuAl, with their closest rows of metal atoms 27° and 21° apart and strains of up to 3.8%.", "r²SCAN": 3.43, "PBEsol": 3.74, "RPBE": 2.47}, {"member": "7 atomic planes of N-terminated TiN(111)", "note": "12:10:6 cells of Ru:TiN:RuAl, with their closest rows of metal atoms 27° and 21° apart and strains of up to 3.8%.", "r²SCAN": 2.73, "PBEsol": 3.33, "RPBE": 1.93}], "agreement": {"margin": 0.05, "all methods": {"on_each_member's_sign": {"agree": 2, "disagree": 0}, "on_each_pair's_order": {"agree": 1, "disagree": 0}}, "PBEsol against r²SCAN": {"on_each_member's_sign": {"agree": 2, "disagree": 0}, "on_each_pair's_order": {"agree": 1, "disagree": 0}, "mean_difference": 0.455, "mean_absolute_difference_as_percent_of_the_mean_size": 14.8, "mean_absolute_difference_in_changes_between_members_as_percent_of_their_mean_size": 41.4}, "RPBE against r²SCAN": {"on_each_member's_sign": {"agree": 2, "disagree": 0}, "on_each_pair's_order": {"agree": 1, "disagree": 0}, "mean_difference": -0.88, "mean_absolute_difference_as_percent_of_the_mean_size": 28.6, "mean_absolute_difference_in_changes_between_members_as_percent_of_their_mean_size": 22.9}}}]}